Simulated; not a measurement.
{"formula": "SrFeSn(PO4)3", "space_group": "R-3", "property": "Mössbauer parameters", "of": {"nucleus": "119Sn"}, "method": {"name": "r²SCAN", "program": "dft", "known_error": "In our tests its isomer shifts missed 27 measured ones by 0.12 mm/s on average, and its splittings were typically a quarter off, and too large for tin(II)."}, "notes": ["Those differ slightly, which adds to the error of any difference between the runs, and can by itself fail a check.", "The parameters are for atoms at rest. Velocities are for the γ ray of 23.87 keV. They are calculated without the U, on the structure and in the magnetic order that r²SCAN+U gave. The splitting has the sign of eQVzz, for the excited level's tabulated quadrupole moment Q of −132 mb (Stone, IAEA, INDC(NDS)-0833, 2021).", "The hyperfine field rests on the calculated magnetic order, leaves out its orbital and dipolar parts, and isn't given as a value. At Sb in Pd₂MnSb it was 15% too large (Phys. Rev. C 13, OSTI 7362589).", "The isomer shift is against CaSnO₃ or SnO₂, from the density at the nucleus by a straight line that is fitted to the measured shifts of 27 sites. How well it ranks similar crystals hasn't been tested.", "Spin–orbit coupling is left out, which can move the gradients at and beside Sn. In our tests it moved some heavy elements' by next to nothing, and Bi's in Bi₂Se₃ by over half.", "The gradients are those of the magnetic state, whose order, uneven filling of the orbitals or slight distortion can give a site a gradient or an asymmetry that the structure's symmetry forbids.", "The remaining notes are on the crystal's structure and ground state.", "In our tests on oxides, the gap in r²SCAN with a U missed measured ones by 0.5 eV on average, and was about as often too wide as too narrow.", "r²SCAN+U can choose the wrong magnetic order, or give one to a crystal that really has none."], "caution": "The crystal's structure or ground state is in some doubt; see the notes after the results.", "structure": {"cell": {"a": 8.45, "c": 22.947}, "sites": [["Sr", "3a", 0, 0, 0], ["Sr", "3b", 0, 0, 0.5], ["Fe", "6c", 0, 0, 0.1513], ["Sn", "6c", 0, 0, 0.3516], ["P", "18f", 0.0024, 0.292, 0.7513], ["O", "18f", 0.0134, 0.2108, 0.6924], ["O", "18f", 0.0203, 0.829, 0.5885], ["O", "18f", 0.062, 0.8417, 0.1981], ["O", "18f", 0.0618, 0.8566, 0.9071]], "relaxed_in": "r²SCAN+U (U = 2.5 eV on Fe)", "starting_structure": "a calculated one from the Open Quantum Materials Database"}, "values": {"sites": {"Sn": {"isomer_shift_mm_per_s": -0.27, "quadrupole_splitting_mm_per_s": 0.06, "Vzz_1e21_V_per_m2": -0.68, "asymmetry": 0, "Vzz_axis": "along c", "contact_hyperfine_field_T": null}}}, "ground_state": {"method": "r²SCAN+U", "program": "dft", "energy_above_hull_meV_per_atom": 6, "magnetic_order": "antiferromagnetic"}, "notes_on_the_results": {"notes": ["At Sn the calculation gives a contact hyperfine field of size 4.0 T.", "By Löwdin's projections, Sn's valence shell holds 0.73 s and 1.38 p electrons, of which the p orbital along the axis of Vzz holds 0.47 electrons, and the two across it 0.46 each on average. These counts move charge from anions to cations, so they compare only between sites with like neighbours, and to about 0.03 electron. In our tests an imbalance of under 0.2 electron followed the gradient poorly. In a few test crystals an s electron was worth about +3.6 mm/s of shift, and a p electron −0.4.", "The remaining notes are on the crystal's structure and ground state.", "Started from a learned potential's guess instead, DFT relaxes the crystal into another form, with space group R-3 and 13.02 Å³ per atom, which is 3 meV per atom lower."]}, "run_times": {"this_property": ["r²SCAN single point, 2 runs (36 atoms, spin-polarised): 20 s (25 k-points) and 40 s (98 k-points) on 16 vCPUs (AMD EPYC).", "r²SCAN single point with electric field gradients (36 atoms, 98 k-points, spin-polarised): 47 s on 16 vCPUs (AMD EPYC).", "r²SCAN single point (36 atoms, 98 k-points, spin-polarised): 75 s on 16 vCPUs (AMD EPYC).", "Together these used 49 vCPU-minutes."]}}